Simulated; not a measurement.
{"formula": "CaMn4P2", "space_group": "Cmmm", "property": "magnetic moments under pressure", "method": {"name": "r²SCAN, from cells of slightly less and more volume with the shape and atoms relaxed, at 0 K", "program": "dft", "known_error": "In our tests of r²SCAN on three strongly magnetic metals, the net moment's fall with pressure was within 12% of the measured one in two of them, but three times too small in YFe₂, and in 29 crystals whose d ln m/d ln V was 1 or more, another meta-GGA found no magnetic order in half, and typically differed by a factor of two in the rest."}, "notes": ["r²SCAN can give V, Cr or Mn moments that are too large, or that the real metal lacks, and may then make it far too soft. In one test, on ten metals in which a third or more of the atoms were of those elements and had at least 1 μB, three bulk moduli were 24 to 43% below the measured ones, and the rest within 18%.", "The remaining notes are on the crystal's structure and ground state.", "r²SCAN can give a metal moments that are too large, or that the real one lacks, and can choose the wrong order.", "r²SCAN's large moments on Mn made several metals' volumes over 5% too large in our tests."], "caution": "The crystal's structure or ground state is in some doubt; see the notes after the results.", "structure": {"cell": {"a": 3.718, "b": 15.845, "c": 3.861}, "sites": [["Ca", "2a", 0, 0, 0], ["Mn", "4i", 0, 0.3105, 0], ["Mn", "4j", 0, 0.1932, 0.5], ["P", "4j", 0, 0.3998, 0.5]], "relaxed_in": "r²SCAN", "starting_structure": "a calculated one from the Alexandria database"}, "values": {"log_moment_slope_with_log_volume": 0.71, "hydrostatic_bulk_modulus_GPa": 67.0}, "ground_state": {"method": "r²SCAN", "program": "dft", "energy_above_hull_meV_per_atom": 124, "magnetic_order": "antiferromagnetic"}, "notes_on_the_results": {"notes": ["With 2% less and more volume (steps of 0.02 in ln V), and the shape and atoms relaxed, in the same magnetic order, the pressure changes by +1.38 and −1.29 GPa, which is a bulk modulus of 67.0 GPa. Each 1% of volume changes a by 0.24%, b by 0.49% and c by 0.28%.", "The integral of the spin density's size, which is 2.00 μB per atom, changes by −1.44% when squeezed and by +1.41% when stretched, so d ln m/d ln V is 0.71.", "The remaining notes are on the crystal's structure and ground state.", "The crystal's relaxation moved far from the starting structure."]}, "run_times": {"this_property": ["r²SCAN relaxation in a fixed cell, 6 runs (14 atoms, 392 k-points, spin-polarised): from 29 s (2 steps) to 50 s (4 steps) on 16 vCPUs (AMD EPYC), summing to 3.7 min."]}}